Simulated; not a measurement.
{"formula": "LaRuSn", "space_group": "C2/m", "property": "Mössbauer parameters", "of": {"nucleus": "99Ru"}, "method": {"name": "r²SCAN", "program": "dft", "known_error": "In our tests its isomer shifts missed 11 measured ones by 0.06 mm/s on average, of a range of 1.9."}, "notes": ["The parameters are for atoms at rest. Velocities are for the γ ray of 89.4 keV. The coupling is eQVzz, for the excited level's tabulated quadrupole moment Q of +231 mb (Stone, IAEA, INDC(NDS)-0833, 2021).", "The isomer shift is against Ru metal, from the density at the nucleus by a straight line that is fitted to the measured shifts of 11 sites. Four of those are complex ions, which we calculated in salts of our own choice. We haven't compared this nucleus's calculated couplings with measured ones.", "Spin–orbit coupling is left out, which can move the gradients at and beside Sn. In our tests it moved some heavy elements' by next to nothing, and Bi's in Bi₂Se₃ by over half."], "values": {"sites": {"Ru": {"isomer_shift_mm_per_s": -0.41, "quadrupole_coupling_mm_per_s": 1.28, "Vzz_1e21_V_per_m2": 16.5, "asymmetry": 0.53, "Vzz_axis": "along c"}}}, "structure": {"cell": {"a": 11.87, "b": 4.865, "c": 5.178, "beta": 104.31}, "sites": [["La", "4i", 0.13, 0, 0.3288], ["Ru", "4i", 0.1882, 0, 0.8498], ["Sn", "4i", 0.4085, 0, 0.1744]], "relaxed_in": "r²SCAN", "starting_structure": "a calculated one from the Open Quantum Materials Database"}, "ground_state": {"method": "r²SCAN", "program": "dft", "energy_above_hull_meV_per_atom": 0, "magnetic_order": "none"}, "notes_on_the_results": {"notes": ["By Löwdin's projections, Ru's d orbitals hold 7.55 electrons, and dxy + dx²−y² − (dxz + dyz)/2 − dz² is −0.09, with z along the axis of Vzz. These counts move charge from anions to cations, so they compare only between sites with like neighbours, and to about 0.03 electron. A positive imbalance makes Vzz more positive, but uneven p orbitals, which aren't counted, often outweigh it."]}, "run_times": {"this_property": ["r²SCAN single point with electric field gradients, 2 runs (6 atoms): 17 s (1,350 k-points) and 39 s (2,808 k-points) on 16 vCPUs (AMD EPYC).", "r²SCAN single point (6 atoms, 640 k-points): 41 s on 4 vCPUs (AMD EPYC).", "Together these used 18 vCPU-minutes."]}}